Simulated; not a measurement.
{"formula": "Sr2GeSe4", "space_group": "Ama2", "property": "point defect", "of": {"defect": "Dy on Sr's site", "site": ["Sr", "4a", 0, 0, 0]}, "method": {"name": "HSE06 supercell at one k-point, with the atoms held where r²SCAN+rVV10 left them after a search in PBEsol, and corrected for its size, with the 4f electrons of Dy held in the core, as many as Dy³⁺ has", "program": "VASP 6.6.1, with our DFT code for the band gap and the permittivities, and pydefect 0.10.1 for the correction", "known_error": "This sort of defect wasn't checked systematically, but donors' levels deeper than 0.1 eV were 0.3 eV from measured ones on average, and anion vacancies' 0.5 eV; any level at which the 4f shell of Dy gains or loses an electron is missing, and so is any charge that needs one."}, "notes": ["Charges from +1 to −1 were calculated, in a supercell of 56 atoms whose images lie 12.7 Å apart. There, at one mean-value k-point, away from Γ, VASP relaxed 13 defect structures with PBEsol, and then, with r²SCAN+rVV10, the best at each charge that the defect held. A relaxation stops, often at its first step in the second functional, once it is predicted to gain under 4 meV more in the first or 8 meV in the second, and that gain is counted. One that runs out of steps may have up to 50 meV left. The size correction (after Kumagai and Oba) uses a static permittivity of 10.8 to 11.2 by axis. Of two sites it is on the one that is lowest at a charge of +1, by 0.19 eV in PBEsol. Its other charges were started only there, and on another site its levels may differ.", "The 4f electrons of Dy are held in the core, so any band edge, level or trapping that they would bring is left out.", "This Dy has its usual valence at a charge of +1, so at −1 the last electrons may be trapped on the host's atoms beside it. Only the nearest neighbours are listed, so longer bonds may be left out.", "The remaining notes are on the crystal's structure and ground state.", "The gap in r²SCAN+rVV10 is typically 20 to 30% too narrow, by our tests."], "caution": "Some of these results are doubtful; see the notes after them.", "values": {"host_band_gap_eV": 2.7, "stable_charges": null, "transition_levels": [{"charges": "+1/-1", "above_valence_band_eV": null, "below_conduction_band_eV": null}]}, "structure": {"cell": {"a": 10.277, "b": 10.537, "c": 7.426}, "sites": [["Sr", "4a", 0, 0, 0], ["Sr", "4b", 0.25, 0.1921, 0.4456], ["Ge", "4b", 0.25, 0.2749, 0.9635], ["Se", "4b", 0.25, 0.0763, 0.8119], ["Se", "4b", 0.25, 0.4312, 0.7342], ["Se", "8c", 0.0605, 0.2828, 0.1435]], "relaxed_in": "r²SCAN+rVV10", "starting_structure": "a measured one from the Crystallography Open Database"}, "ground_state": {"method": "r²SCAN+rVV10", "program": "our DFT code", "energy_above_hull_meV_per_atom": 0, "magnetic_order": "none"}, "notes_on_the_results": {"notes": ["VASP then ran HSE06 on three of the defect's structures and on the perfect cell, with the atoms held. Those are the states that were stable in r²SCAN or might become so, and the hybrid hasn't tested any other charge. The valence-band top is the perfect cell's highest level, moved by r²SCAN's step from its k-point to the true top, and the gap of 2.7 eV is HSE06's by our DFT code.", "As the Fermi level rises through the gap, the defect's charge seems to go from +1 to −1. (+1/−1) isn't settled: at a charge of 0, the study in r²SCAN, with self-interaction taken out, traps its electron, and the hybrid binds it less than that study does, and by under 0.6 eV if at all, on a structure from that study. Whatever that state's energy, the charges +1 and −1 cross 2.40 eV above the valence-band top and 0.30 eV below the conduction-band bottom, so the donor level is at least that deep. The charge of −1 may not be stable at all, since the state at a charge of 0 may lie lower.", "Counting from the valence-band top, the study from r²SCAN+rVV10's energies, in the same gap, has (+1/0) at 2.22 eV; (0/−1) unsettled at 2.44 eV. That study's energy at a charge of 0 isn't plain r²SCAN's, whose self-interaction tends to spread a carrier. The trapped electron's energy is taken from its orbital, as calculated in the same structure without that carrier. Not all of that study's levels are settled.", "At a charge of +1, it has 8 Se at 2.86 to 3.46 Å, where Sr had 8 Se at 3.03 to 3.55 Å. At a charge of −1, it has 8 Se at 2.76 to 3.43 Å, where Sr had 8 Se at 3.03 to 3.55 Å, and lies 0.3 Å off the site.", "With self-interaction taken out, the study in r²SCAN traps an electron 0.48 eV from the conduction-band bottom, at a charge of 0. Methods can differ by half an eV or more on such a carrier, even on one structure.", "These further numbers aren't settled. A state at a charge of 0 isn't counted, since a carrier is bound less than in r²SCAN with its self-interaction taken out. If it is counted, then by HSE06's own states, at +1, 0 and −1, the metastable (+1/0) lies 0.18 eV below the conduction-band bottom.", "HSE06 often makes so wide a gap too narrow, by a few tenths of an eV or, in the widest, by over 2 eV, so levels may lie further from one edge or both than is given, and one just inside the true gap may be missed."]}, "run_times": {"this_property": ["Our DFT code, r²SCAN single point, 2 runs (14 atoms): 21 s (32 k-points) and 46 s (96 k-points) on 4 vCPUs (Intel Xeon Platinum 8488C).", "Our DFT code, r²SCAN single point with band energies (14 atoms, 32 k-points, bands at 54 k-points): 19 s on 16 vCPUs (AMD EPYC).", "Our DFT code, r²SCAN single point with band energies, 2 runs (14 atoms): 19 s (32 k-points, bands at 8 k-points) and 31 s (63 k-points, bands at 4 k-points) on 4 vCPUs (AMD EPYC).", "Our DFT code, HSE06 single point with band energies (14 atoms, 32 k-points, bands at 1 k-point): 2.8 min on 16 vCPUs (AMD EPYC).", "Our DFT code, r²SCAN DFPT Γ-point phonons, permittivity and Born charges with their ground state (14 atoms, 48 k-points, further k-points of its own for the field's response): 1.7 min on 16 vCPUs (AMD EPYC).", "pydefect, finite-size charge corrections, 18 runs: 2 to 3 s each on 4 vCPUs, summing to 39 s.", "Its runs, timed or not, include those on the perfect crystal, and the semilocal search for the defect's structures."]}}